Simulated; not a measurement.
{"material": "Ag(001) on HfSi(111) (FeB structure)", "family": "metal films on silicides and a germanide", "design": {"metal": "Ag(001)", "substrate": "HfSi(111)"}, "interface": "Ag(001) on HfSi(111) (FeB structure)", "metal_structure": "fcc", "model": "A clean film on a clean face, at 0 K. It is strained to a common cell with at least six of its atoms to a layer, and never to a smaller one or a multiple of that, even where the two lattices match, so it usually meets the face at many different sites. The work of adhesion is the work to part them, or twice the metal's surface energy if that is less. The contact angle follows from it by the Young–Dupré equation.", "method": "r²SCAN+rVV10 with PAW at 450 eV, in the DFT code. The learned potential PET-MAD searched for the face's reconstruction and the film's placing, and DFT relaxed the lowest that it found, with the ceramic's lower half held and the film's outer layers rigid. There is no dipole correction. Each material's crystal and surface energy, and an insulator's band edges, were calculated once beforehand, and aren't among this design's timed runs.", "check_against_measurements": {"summary": "No measurement of wetting was found for these crystals, so the values are unchecked. On insulating oxides and halides, the same method's changes were 0.73 J/m² off, against 0.84 for predicting none.", "properties": {}}, "work_of_adhesion_J_per_m2": 2.21, "work_to_part_J_per_m2": 2.21, "work_to_part_before_sides_relax_J_per_m2": 2.49, "work_to_part_by_PET_MAD_J_per_m2": 1.93, "given_back_as_sides_relax_J_per_m2": {"film": 0.23, "ceramic": 0.05}, "contact_angle_degrees": 45, "metal_surface_energy_J_per_m2": 1.29, "ceramic_surface_energy_mean_of_both_faces_J_per_m2": 2.16, "first_layer_above_highest_ceramic_atom_angstrom": 1.5, "first_layer_to_nearest_ceramic_atom": {"Ag–Si": {"least_angstrom": 2.47, "mean_angstrom": 2.62, "film_atoms": 6, "film_atoms_near_the_least": 5, "near_means_within_angstrom": 0.35}, "Ag–Hf": {"least_angstrom": 2.89, "mean_angstrom": 3.06, "film_atoms": 6, "film_atoms_near_the_least": 5, "near_means_within_angstrom": 0.35}}, "in_the_top_angstrom_of_a_cell_of_the_bare_face": "2 Si and 1 Hf", "area_angstrom2": 48.2, "film_principal_strains": [0.0121, -0.0435], "angle_as_laid_between_film_shortest_in_plane_bond_and_face_shortest_repeat_degrees": 26.5, "k_mesh": [4, 4, 1], "crystals": ["HfSi is indexed in Pnma, with a = 6.851 Å, b = 3.763 Å, c = 5.215 Å, as DFT relaxed it. It started from the Crystallography Open Database's entry 1538648, which PET-MAD relaxed first."], "structure_relaxed_by_PET_MAD": {"cell_angstrom": [[-1.812, 6.171, 0.0], [-7.817, 0.0, 0.0], [0.0, 0.0, 26.779]], "elements": ["Si", "Hf", "Si", "Hf", "Hf", "Si", "Hf", "Si", "Si", "Hf", "Si", "Hf", "Hf", "Si", "Hf", "Si", "Si", "Hf", "Si", "Hf", "Hf", "Si", "Hf", "Si", "Ag", "Ag", "Ag", "Ag", "Ag", "Ag", "Ag", "Ag", "Ag", "Ag", "Ag", "Ag", "Ag", "Ag", "Ag", "Ag", "Ag", "Ag", "Ag", "Ag", "Ag", "Ag", "Ag", "Ag"], "positions_angstrom": [[-3.495, 5.707, 5.5], [-4.212, 0.036, 6.208], [-6.383, 1.53, 6.098], [-4.267, 3.354, 6.578], [-1.214, 1.906, 6.808], [-6.916, 3.763, 6.83], [-9.115, 5.336, 7.178], [-3.85, 5.647, 7.841], [-3.417, 1.453, 8.232], [-6.026, 1.746, 8.848], [-8.243, 3.278, 8.978], [-6.036, 5.094, 9.264], [-3.008, 3.745, 9.567], [-8.633, 5.52, 9.841], [-1.2, 0.907, 10.004], [-3.818, 1.21, 10.582], [-5.212, 3.164, 10.972], [-7.788, 3.504, 11.655], [-2.154, 5.065, 11.876], [-5.996, 0.675, 12.052], [-4.769, 5.48, 12.274], [-0.811, 1.138, 12.752], [-3.006, 2.631, 12.634], [-5.644, 3.076, 13.285], [-12.326, 6.952, 14.892], [-9.81, 5.4, 14.631], [-10.319, 9.055, 14.77], [-15.729, 7.505, 15.058], [-14.569, 5.082, 14.436], [-13.737, 9.731, 15.174], [-11.827, 9.532, 17.118], [-10.044, 7.375, 17.061], [-8.072, 5.404, 17.016], [-15.904, 9.501, 17.072], [-13.883, 7.486, 17.158], [-12.032, 5.385, 17.195], [-11.959, 7.449, 19.242], [-10.052, 5.392, 19.242], [-9.957, 9.506, 19.242], [-15.868, 7.449, 19.242], [-13.961, 5.392, 19.242], [-13.866, 9.506, 19.242], [-11.912, 9.506, 21.279], [-10.005, 7.449, 21.279], [-8.098, 5.392, 21.279], [-15.82, 9.506, 21.279], [-13.913, 7.449, 21.279], [-12.007, 5.392, 21.279]]}, "structure_relaxed_by_DFT": {"cell_angstrom": [[-1.812, 6.171, 0.0], [-7.817, 0.0, 0.0], [0.0, 0.0, 26.779]], "elements": ["Si", "Hf", "Si", "Hf", "Hf", "Si", "Hf", "Si", "Si", "Hf", "Si", "Hf", "Hf", "Si", "Hf", "Si", "Si", "Hf", "Si", "Hf", "Hf", "Si", "Hf", "Si", "Ag", "Ag", "Ag", "Ag", "Ag", "Ag", "Ag", "Ag", "Ag", "Ag", "Ag", "Ag", "Ag", "Ag", "Ag", "Ag", "Ag", "Ag", "Ag", "Ag", "Ag", "Ag", "Ag", "Ag"], "positions_angstrom": [[-3.495, 5.707, 5.5], [-4.212, 0.036, 6.208], [-6.383, 1.53, 6.098], [-4.267, 3.354, 6.578], [-1.214, 1.906, 6.808], [-6.916, 3.763, 6.83], [-9.115, 5.336, 7.178], [-3.85, 5.647, 7.841], [-3.417, 1.453, 8.232], [-6.026, 1.746, 8.848], [-8.243, 3.278, 8.978], [-6.036, 5.094, 9.264], [-2.999, 3.737, 9.564], [-8.633, 5.529, 9.832], [-1.202, 0.896, 9.985], [-3.817, 1.196, 10.592], [-5.22, 3.152, 10.968], [-7.8, 3.511, 11.64], [-2.165, 5.058, 11.88], [-6.0, 0.652, 12.051], [-4.778, 5.442, 12.259], [-0.817, 1.121, 12.742], [-3.014, 2.624, 12.635], [-5.67, 3.052, 13.27], [-12.327, 6.91, 14.834], [-9.764, 5.42, 14.582], [-10.363, 9.045, 14.707], [-15.71, 7.506, 15.021], [-14.592, 5.067, 14.402], [-13.746, 9.841, 15.091], [-11.846, 9.525, 17.02], [-10.022, 7.401, 16.981], [-8.087, 5.409, 16.954], [-15.889, 9.538, 16.983], [-13.882, 7.509, 17.072], [-12.014, 5.418, 17.136], [-11.956, 7.462, 19.115], [-10.05, 5.405, 19.115], [-9.955, 9.519, 19.115], [-15.865, 7.462, 19.115], [-13.958, 5.405, 19.115], [-13.863, 9.519, 19.115], [-11.909, 9.519, 21.153], [-10.002, 7.462, 21.153], [-8.095, 5.405, 21.153], [-15.817, 9.519, 21.153], [-13.911, 7.462, 21.153], [-12.004, 5.405, 21.153]]}, "run_times": ["search of a film's placings with PET-MAD (48 atoms): 46 s on 16 vCPUs (AMD EPYC).", "r²SCAN+rVV10 relaxation of a slab, 5 runs (24 to 48 atoms): 28 to 466 s each on 16 vCPUs (AMD EPYC, Intel Xeon)."]}